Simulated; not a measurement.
{"formula": "Y5BiTe4", "space_group": "I4/mmm", "property": "optical response and colour of a metal", "method": {"name": "r²SCAN+rVV10", "program": "dft", "known_error": "In our tests on 21 metals, its reflectance near 633 nm missed the measured one by 4 percentage points in the median, but by 19 to 28 in copper, TiN and AuAl₂, and in an earlier test by 38 in VN."}, "notes": ["The spectrum is that of independent particles, without local fields or spin–orbit coupling. The free electrons' damping isn't calculated, but taken as 0.1 eV. The transitions between bands are smeared by 0.1 eV, and their lifetimes, which would smooth peaks and dips, are left out.", "A reflectance is a flat surface's at normal incidence, and the colour is that of its mirror reflection in daylight. They and ε are means over polarisations. The film is free-standing and has that mean ε, and the sunlight is AM1.5G. The sphere is far smaller than the wavelength, and a value for a range is a mean over photon energy. The dip is the lowest clear local minimum from 390 to 750 nm, and its place is only rough.", "The lowest plasmon is taken as the first energy at which ε₁ rises through zero with an ε₂ under 2, or under 5 if that zero is sharp. The strongest peak of energy loss can lie far higher. Over 8 eV ε₁ often grazes zero, so the plasmon can be many eV wide, and another zero could have counted. Its energy hasn't been tested against measurement."], "structure": {"cell": {"a": 4.363, "c": 30.853}, "sites": [["Y", "2a", 0, 0, 0], ["Y", "4e", 0, 0, 0.2015], ["Y", "4e", 0, 0, 0.3999], ["Bi", "2b", 0, 0, 0.5], ["Te", "4e", 0, 0, 0.101], ["Te", "4e", 0, 0, 0.3005]], "relaxed_in": "r²SCAN+rVV10", "starting_structure": "a calculated one from the Alexandria database"}, "values": {"unscreened_plasma_energy_of_free_electrons_eV": 4.96, "least_unscreened_plasma_energy_over_polarisations_eV": 4.54, "polarisation_of_plasmon_and_onset": "across c", "lowest_plasmon_eV": 15.8, "interband_onset_eV": null, "reflectance_percent": {"450 nm": 23, "550 nm": 19, "633 nm": 23, "650 nm": 24}, "permittivity_at_633_nm": {"ε1": 1.0, "ε2": 4.0}, "dip_in_reflectance": {"wavelength_nm": 530, "reflectance_percent": 19}, "interband_ε2": {"0.5 eV": 13, "0.75 eV": 4.0, "1 eV": 2.7, "1.25 eV": 2.8, "1.5 eV": 3.1, "2 eV": 3.7, "3 eV": 5.1, "5 eV": 8.8}, "colour_CIELAB": {"L*": 52, "a*": 6, "b*": -5, "C*": 8}, "sunlight_absorbed_by_an_opaque_piece_percent": 51, "daylight_through_a_10_nm_film_percent": 67, "width_of_hyperbolic_range_eV": 0.0, "absorption_of_a_small_sphere_in_water_um2_per_um3": {"400 to 700 nm": 18, "700 to 1350 nm": 21}, "mean_interband_ε2_from_800_to_2500_nm": 4.0}, "ground_state": {"method": "r²SCAN+rVV10", "program": "dft", "energy_above_hull_meV_per_atom": 24, "magnetic_order": "none"}, "notes_on_the_results": {"notes": ["The free electrons' plasma energy is 4.96 eV (5.2 across c and 4.5 along c). The plasmon is given for light polarised across c, where the crystal conducts best. That polarisation's ε₁ first rises through zero at 1.82 eV, but with an ε₂ of 4.3 that is too damped to count as a plasmon. With such a loss a zero counts only if its width is under a fifth of its energy, and this one's width is 1.05 eV. The lowest zero that is sharp, or has little loss, is the plasmon at 15.80 eV.", "Up to 8 eV, the mean ε₂ of the transitions between bands has a local peak of 9.4 at 5.6 eV. For light polarised across c, the ε₂ of the transitions between bands is already over 1 at 0.3 eV, the lowest energy that is looked at, so no onset is given. A clear window, in which it stays under 1 just above the plasmon, is looked for only where the plasmon lies under 5 eV.", "At 633 nm, depending on the polarisation, it reflects 24% across c and 19% along c, a contrast of 5 points.", "Between 0.5 and 5 eV, a small sphere of it in water absorbs with its most prominent peak at 1.54 eV, where its cross-section for each volume is 44 μm² per μm³ and ε is −3.6 + 3.1i for the polarisation that absorbs most. The sphere's plasmon needs ε₁ near −3.5 and a small ε₂.", "From 5.80 eV to 6.24 eV, ε₁ is negative for one polarisation and positive for another. But to count as hyperbolic it has to be larger in size than ε₂ in both, and no such range is 0.05 eV wide. Within that stretch it comes nearest at 6.19 eV, where ε is −0.41 + 8.0i across c and 0.47 + 9.1i along c."]}, "run_times": {"this_property": ["r²SCAN+rVV10 single point with independent-particle optics (10 atoms, 200 k-points, 177 bands, k·p interpolation between the k-points): 1.7 min on 4 vCPUs (AMD EPYC)."]}}